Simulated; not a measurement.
{"formula": "BaPtCuIn5", "space_group": "Imm2", "property": "relaxed structure and formation energy", "method": {"name": "r²SCAN", "program": "dft", "known_error": "On alloys and other crystals with few anions or none in our tests, it missed measured formation enthalpies by 0.05 eV per atom and volumes by 1.5% on average. Its competing phases and elements may have used any of our builds. Put on one zero, their energies agreed within 0.13 meV per atom in nine of ten, but about one magnetic run in fifty ended in another state."}, "notes": ["A learned potential took the relaxation's first steps, and DFT finished it. No distortion of lower symmetry was looked for, except any that an order of spins or orbitals brings, so the crystal may be unstable against one.", "The values with spin–orbit coupling rest on a further run, with no atom moved. All the others leave it out.", "The hull is built from a list of measured and predicted phases of these elements, in the same method. Most of those were relaxed by a learned potential and then loosely by DFT, which in a few left the potential's cell as it was.", "In our tests the cohesive energies of 22 transition metals missed by 0.4 eV per atom on average, and a compound carries its elements' errors in proportion.", "The states at the Fermi level are averaged over about 0.1 eV.", "A label such as In1 counts that element's sites, in the structure's order.", "The formation energy is relative to bcc Ba, fcc Pt, fcc Cu and tetragonal In.", "Our list of phases has no other structure of this formula, so none was compared."], "structure": {"cell": {"a": 4.478, "b": 7.902, "c": 10.885}, "sites": [["Ba", "2a", 0, 0, 0], ["Pt", "2b", 0, 0.5, 0.2345], ["Cu", "2b", 0, 0.5, 0.7567], ["In", "2b", 0, 0.5, 0.9923], ["In", "4d", 0, 0.1937, 0.347], ["In", "4d", 0, 0.195, 0.6574]], "relaxed_in": "r²SCAN", "before_relaxation": {"source": "a calculated one from the Open Quantum Materials Database", "space_group": "Imm2", "cell": {"a": 4.521, "b": 8, "c": 10.98}, "sites": [["Ba", "2a", 0, 0, 0], ["Pt", "2b", 0, 0.5, 0.2358], ["Cu", "2b", 0, 0.5, 0.7554], ["In", "2b", 0, 0.5, 0.9923], ["In", "4d", 0, 0.1943, 0.3475], ["In", "4d", 0, 0.1953, 0.6561]]}}, "values": {"formation_energy_eV_per_atom": -0.482, "energy_above_hull_meV_per_atom": 29, "cohesive_energy_eV_per_atom": 3.43, "band_gap_eV": 0.0, "states_at_fermi_level_per_eV_per_atom": 0.33, "unenhanced_sommerfeld_coefficient_mJ_per_K2_per_mol_of_atoms": 0.77, "density_g_per_cm3": 8.36, "volume_Å3_per_atom": 24.07, "magnetic_order": "none", "formation_energy_with_spin_orbit_eV_per_atom": -0.477, "band_gap_with_spin_orbit_eV": 0.0, "states_at_fermi_level_with_spin_orbit_per_eV_per_atom": 0.33, "dimensions_of_bonding": 3, "is_polar": true, "nearest_neighbours_Å": {"Cu–In": 2.56, "Pt–In": 2.64, "Ba–Cu": 3.58}, "neighbours": {"Ba": "2 Cu at 3.58 Å, 2 Pt at 3.66 Å and 14 In at 3.69 to 4.07 Å", "Pt": "7 In (1 at 2.64, 2 at 2.71 and 4 at 2.84 Å) and 2 Ba at 3.66 Å", "Cu": "7 In (1 at 2.56, 2 at 2.64 and 4 at 2.88 Å) and 2 Ba at 3.58 Å", "In1": "1 Cu at 2.56 Å, 1 Pt at 2.64 Å (Cu–In–Pt 180°), 8 In (4 at 3.14 and 4 at 3.26 Å) and 2 Ba at 3.95 Å", "In2": "1 Pt at 2.71 Å, 2 Cu at 2.88 Å, 6 In at 3.06 to 3.38 Å and 3 Ba (2 at 3.69 and 1 at 4.07 Å)", "In3": "1 Cu at 2.64 Å, 2 Pt at 2.84 Å, 6 In at 3.08 to 3.38 Å and 3 Ba (2 at 3.71 and 1 at 4.04 Å)"}, "lowest_mixture_of_other_formulas": [{"formula": "BaIn4", "space_group": "I4/mmm", "share_of_atoms": 0.417, "formation_energy_eV_per_atom": -0.513, "structure_is_from": "the Materials Project"}, {"formula": "PtIn2", "space_group": "Fm-3m", "share_of_atoms": 0.25, "formation_energy_eV_per_atom": -0.608, "structure_is_from": "the Materials Project"}, {"formula": "BaPtIn3", "space_group": "P4/nmm", "share_of_atoms": 0.208, "formation_energy_eV_per_atom": -0.699, "structure_is_by_analogy": true}, {"formula": "Cu", "share_of_atoms": 0.125}], "energy_above_that_mixture_meV_per_atom": 29}, "notes_on_the_results": {"notes": ["No moments survive from a start with parallel spins."]}, "run_times": {"relaxation_and_ground_state": ["The learned potential PET-MAD, first guess at the structure, which DFT may not use (8 atoms): 11 s on 4 vCPUs (AMD EPYC).", "r²SCAN single point, 4 runs (8 atoms): from 11 s (192 k-points, light settings) to 43 s (540 k-points) on 4 vCPUs (AMD EPYC), summing to 86 s.", "r²SCAN relaxation, 2 runs (8 atoms, 4 steps): 11 s (192 k-points) and 20 s (540 k-points) on 16 vCPUs (AMD EPYC).", "r²SCAN single point with band energies (8 atoms, 288 k-points, bands at 193 k-points): 22 s on 16 vCPUs (AMD EPYC).", "r²SCAN single point with density of states (8 atoms, 128 k-points, 1,024-point k-mesh for the density of states): 15 s on 16 vCPUs (AMD EPYC).", "r²SCAN+SOC single point with density of states (8 atoms, 128 k-points, 1,024-point k-mesh for the density of states): 44 s on 16 vCPUs (AMD EPYC).", "Together these used 36 vCPU-minutes."]}}